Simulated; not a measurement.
{"formula": "Ca2PdCu4As3", "space_group": "P-4m2", "property": "relaxed structure and formation energy", "method": {"name": "r²SCAN", "program": "dft", "known_error": "On compounds other than oxides and halides in our tests, it missed measured formation enthalpies by 0.06 eV per atom and volumes by 1.6% on average. Its competing phases and elements may have used any of our builds. Put on one zero, their energies agreed within 0.13 meV per atom in nine of ten, but about one magnetic run in fifty ended in another state."}, "notes": ["A learned potential took the relaxation's first steps, and DFT finished it. No distortion of lower symmetry was looked for, except any that an order of spins or orbitals brings, so the crystal may be unstable against one.", "The hull is built from a list of measured and predicted phases of these elements, in the same method. Most of those were relaxed by a learned potential and then loosely by DFT, which in a few left the potential's cell as it was.", "In our tests the cohesive energies of 22 transition metals missed by 0.4 eV per atom on average, and a compound carries its elements' errors in proportion.", "The states at the Fermi level are averaged over about 0.1 eV.", "A label such as Cu1 counts that element's sites, in the structure's order.", "Our list of phases has no other structure of this formula, so none was compared."], "structure": {"cell": {"a": 4.093, "c": 10.271}, "sites": [["Ca", "2g", 0, 0.5, 0.2518], ["Pd", "1a", 0, 0, 0], ["Cu", "1c", 0.5, 0.5, 0.5], ["Cu", "1d", 0, 0, 0.5], ["Cu", "2g", 0, 0.5, 0.8619], ["As", "1b", 0.5, 0.5, 0], ["As", "2g", 0, 0.5, 0.6354]], "relaxed_in": "r²SCAN", "before_relaxation": {"source": "a calculated one from the Alexandria database", "space_group": "P-4m2", "cell": {"a": 4.151, "c": 10.306}, "sites": [["Ca", "2g", 0, 0.5, 0.2506], ["Pd", "1a", 0, 0, 0], ["Cu", "1c", 0.5, 0.5, 0.5], ["Cu", "1d", 0, 0, 0.5], ["Cu", "2g", 0, 0.5, 0.8626], ["As", "1b", 0.5, 0.5, 0], ["As", "2g", 0, 0.5, 0.6347]]}}, "values": {"formation_energy_eV_per_atom": -0.582, "energy_above_hull_meV_per_atom": 63, "cohesive_energy_eV_per_atom": 3.83, "band_gap_eV": 0.0, "states_at_fermi_level_per_eV_per_atom": 0.23, "unenhanced_sommerfeld_coefficient_mJ_per_K2_per_mol_of_atoms": 0.54, "density_g_per_cm3": 6.42, "volume_Å3_per_atom": 17.21, "magnetic_order": "none", "dimensions_of_bonding": 3, "is_polar": false, "nearest_neighbours_Å": {"Cu–As": 2.33, "Pd–Cu": 2.49, "Ca–As": 3.12}, "neighbours": {"Ca": "6 As (4 at 3.12 and 2 at 3.30 Å), 8 Cu (4 at 3.12 and 4 at 3.27 Å) and 2 Pd at 3.30 Å [CaAs₆ trigonal prism; 1 more As at 3.94 Å]", "Pd": "4 Cu at 2.49 Å and 4 As at 2.89 Å", "Cu1 and Cu2": "4 As at 2.47 Å and 4 Cu at 2.89 Å [CuAs₄ tetrahedron]", "Cu3": "3 As (1 at 2.33 and 2 at 2.49 Å) and 2 Pd at 2.49 Å [CuAs₃, flat, with angles of 111 and 125°]", "As1": "4 Cu at 2.49 Å, 4 Pd at 2.89 Å and 4 Ca at 3.30 Å", "As2": "5 Cu (1 at 2.33 and 4 at 2.47 Å) and 4 Ca at 3.12 Å"}, "lowest_mixture_of_other_formulas": [{"formula": "CaCuAs", "space_group": "P6_3/mmc", "share_of_atoms": 0.54, "formation_energy_eV_per_atom": -0.946, "structure_is_from": "the Materials Project"}, {"formula": "Cu", "share_of_atoms": 0.22}, {"formula": "PdAs2", "space_group": "Pa-3", "share_of_atoms": 0.12, "formation_energy_eV_per_atom": -0.345, "structure_is_from": "the Materials Project"}, {"formula": "CaPd3As2", "space_group": "C2/m", "share_of_atoms": 0.12, "formation_energy_eV_per_atom": -0.775, "structure_is_from": "Alexandria"}], "energy_above_that_mixture_meV_per_atom": 63}, "notes_on_the_results": {"notes": ["Through its 6 As, Ca shares faces with 2 Ca, edges with 2 Ca, 2 Pd and 9 Cu, and corners with 8 Ca (Ca–As–Ca 128 to 136°), 4 Pd and 10 Cu. Through its 4 As, Pd shares edges with 4 Ca, 4 Pd and 4 Cu, and corners with 8 Ca, 4 Pd (Pd–As–Pd 180°) and 8 Cu. Through their 4 As, Cu1 and Cu2 each share edges with 4 Ca and 4 Cu, and corners with 8 Ca and 8 Cu (Cu–As–Cu 112 to 124°). Through its 3 As, Cu3 shares edges with 5 Ca and 2 Pd, and corners with 2 Ca, 4 Pd and 10 Cu (Cu–As–Cu 109 to 124°).", "The formation energy is relative to fcc Ca, fcc Pd (ferromagnetic in r²SCAN, unlike the real metal; the moments lower that metal by about 10 meV per Pd atom), fcc Cu and black As (not its usual form).", "No lower state came from starting with parallel spins."]}, "run_times": {"relaxation_and_ground_state": ["The learned potential PET-MAD, first guess at the structure, which DFT may not use (10 atoms): 10 s on 4 vCPUs (AMD EPYC).", "r²SCAN single point, 5 runs (10 atoms): from 7 s (196 k-points, light settings) to 18 s (486 k-points) on 4 vCPUs (AMD EPYC), summing to 65 s.", "r²SCAN relaxation, 2 runs (10 atoms): 13 s (486 k-points, 4 steps) and 15 s (256 k-points, 6 steps) on 16 vCPUs (AMD EPYC).", "r²SCAN single point with band energies (10 atoms, 256 k-points, bands at 126 k-points): 13 s on 16 vCPUs (AMD EPYC).", "Together these used 16 vCPU-minutes."]}}